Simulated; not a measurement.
{"formula": "BaCaGa", "space_group": "P4/nmm", "property": "optical response and colour of a metal", "method": {"name": "r²SCAN", "program": "dft", "known_error": "In our tests on 21 metals, its reflectance near 633 nm missed the measured one by 4 percentage points in the median, but by 19 to 28 in copper, TiN and AuAl₂, and in an earlier test by 38 in VN."}, "notes": ["The spectrum is that of independent particles, without local fields or spin–orbit coupling. The free electrons' damping isn't calculated, but taken as 0.1 eV. The transitions between bands are smeared by 0.1 eV, and their lifetimes, which would smooth peaks and dips, are left out.", "A reflectance is a flat surface's at normal incidence, and the colour is that of its mirror reflection in daylight. They and ε are means over polarisations. The film is free-standing and has that mean ε, and the sunlight is AM1.5G. The sphere is far smaller than the wavelength, and a value for a range is a mean over photon energy. The dip is the lowest clear local minimum from 390 to 750 nm, and its place is only rough.", "These are the figures of the magnetic order that is given, and can change much with that order. The plasma energy and colour can be far off if the moments are false.", "The lowest plasmon is taken as the first energy at which ε₁ rises through zero with an ε₂ under 2, or under 5 if that zero is sharp. The strongest peak of energy loss can lie far higher. Over 8 eV ε₁ often grazes zero, so the plasmon can be many eV wide, and another zero could have counted. Its energy hasn't been tested against measurement."], "caution": "The crystal's structure or ground state is in some doubt; see the notes after the results.", "structure": {"origin_choice": 2, "cell": {"a": 5.141, "c": 8.324}, "sites": [["Ba", "2c", 0.25, 0.25, 0.3666], ["Ca", "2a", 0.75, 0.25, 0], ["Ga", "2c", 0.25, 0.25, 0.7782]], "relaxed_in": "r²SCAN", "starting_structure": "a calculated one from the Alexandria database"}, "values": {"unscreened_plasma_energy_of_free_electrons_eV": 1.88, "least_unscreened_plasma_energy_over_polarisations_eV": 1.53, "polarisation_of_plasmon_and_onset": "across c", "lowest_plasmon_eV": 8.9, "interband_onset_eV": null, "reflectance_percent": {"450 nm": 48, "550 nm": 46, "633 nm": 51, "650 nm": 50}, "permittivity_at_633_nm": {"ε1": -1.5, "ε2": 16}, "dip_in_reflectance": {"wavelength_nm": 520, "reflectance_percent": 45}, "interband_ε2": {"0.5 eV": 23, "0.75 eV": 12, "1 eV": 11, "1.25 eV": 16, "1.5 eV": 21, "2 eV": 15, "3 eV": 8.7, "5 eV": 3.3}, "plasmonic_quality_−ε1/ε2_at_633_nm": 0.1, "colour_CIELAB": {"L*": 74, "a*": 4, "b*": -1, "C*": 4}, "sunlight_absorbed_by_an_opaque_piece_percent": 52, "daylight_through_a_10_nm_film_percent": 35, "width_of_hyperbolic_range_eV": 0.0, "absorption_of_a_small_sphere_in_water_um2_per_um3": {"400 to 700 nm": 22, "700 to 1350 nm": 6.4}, "mean_interband_ε2_from_800_to_2500_nm": 15}, "ground_state": {"method": "r²SCAN", "program": "dft", "energy_above_hull_meV_per_atom": 31, "magnetic_order": "ferromagnetic"}, "notes_on_the_results": {"notes": ["The free electrons' plasma energy is 1.88 eV (2.0 across c and 1.5 along c). The plasmon is given for light polarised across c, where the crystal conducts best. That polarisation's ε₁ first rises through zero at 0.93 eV, but with an ε₂ of 11 that is too damped to count as a plasmon. The lowest zero that is sharp, or has little loss, is the plasmon at 8.90 eV.", "Up to 8 eV, the mean ε₂ of the transitions between bands has local peaks of 21 at 1.6 eV and 4.3 at 5.3 eV. For light polarised across c, the ε₂ of the transitions between bands is already over 1 at 0.3 eV, the lowest energy that is looked at, so no onset is given. A clear window, in which it stays under 1 just above the plasmon, is looked for only where the plasmon lies under 5 eV.", "At 633 nm, by axis, ε is 1.5 + 13i across c and −7.6 + 22i along c. Depending on the polarisation, it reflects 45% across c and 62% along c, a contrast of 18 points by the unrounded values.", "Between 0.5 and 5 eV, a small sphere of it in water absorbs with its most prominent peak at 4.32 eV, where its cross-section for each volume is 104 μm² per μm³ and ε is −2.0 + 3.7i for the polarisation that absorbs most. The sphere's plasmon needs ε₁ near −3.5 and a small ε₂.", "From 2.11 eV to 2.80 eV, ε₁ is negative for one polarisation and positive for another, and that is the widest of several such stretches. But to count as hyperbolic it has to be larger in size than ε₂ in both, and no such range is 0.05 eV wide. Within that stretch it comes nearest at 2.44 eV, where ε is 3.0 + 9.6i across c and −8.8 + 12i along c.", "The remaining notes are on the crystal's structure and ground state.", "DFT often gives a metal weak moments that the real one lacks, so this one's may not be real."]}, "run_times": {"this_property": ["r²SCAN single point with independent-particle optics (6 atoms, 392 k-points, 196-point k-mesh for the optics, 113 bands, k·p interpolation between the k-points, spin-polarised): 1.9 min on 4 vCPUs (Intel Xeon)."]}}